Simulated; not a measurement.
{"property": "formation energy and charge levels of a defect in a 2D semiconductor or insulator", "host": "monolayer WSe₂ (2H)", "formula": "WSe2", "defect": "an interstitial of Cu inside the layer", "symbol": "Cu_i", "series": ["Interstitials in monolayer WSe₂, with what is put in changing", "Monolayers with Cu as an interstitial, with the host changing"], "method": "Plane-wave PAW DFT, on a free-standing monolayer that repeats only in its plane, with no symmetry and no vibrations. r²SCAN+rVV10 made 71 rough relaxations in a cell of 48 sites at one k-point, from different sites, remade bonds, random moves and net spins, and from the lowest neutral shapes among 120 relaxations in the learned potential PET-MAD and in another. r²SCAN+rVV10 relaxed the lowest few at each charge in the main cell of 108 sites at Γ, and HSE06, which has no dispersion here, relaxed the lowest few of those, and each charge's shape at the next. r²SCAN+rVV10 also tried HSE06's lowest. rev-vdW-DF2 relaxed only r²SCAN+rVV10's lowest, or failing that HSE06's. Each of these three functionals has its own lattice, which is held. Forces were brought under 0.025 eV/Å. The charges from −2 to +2 were tried. The screened hybrid is a single point on HSE06's structure. It is r²SCAN with a share of exact exchange that follows the sheet's calculated screening, from 6% at short range to 100% at long range. Spin–orbit coupling is only in the values that name it, which are single points with any moment along the normal. Each listed charge's lowest state in the main cell was tested by the DFT code's search for lower electronic states. A charged cell is corrected to a lone defect by our own form of the dielectric-slab correction (after Komsa and others, Phys. Rev. X 4, 031044), with r²SCAN+rVV10's static polarisabilities and the far atoms' potentials.", "no_result": "r²SCAN+rVV10 held a neutral interstitial, and in HSE06 it came out of the layer or displaced another atom. Only the lowest shapes were tried in HSE06, which may hold a higher one. Where it ended: One Cu lies 1.56 Å beyond the sheet's outer plane of atoms, in line with a site of W along the normal, with 3 Se at 2.47 Å and 1 W at 3.20 Å.", "run_times": ["r²SCAN+rVV10 single point (48 atoms): 18 s on 4 vCPUs (AMD EPYC).", "r²SCAN+rVV10 rough relaxations of the search, up to eight in turn, in the DFT code, 15 runs (49 atoms): 66 to 4,295 s each on 4 vCPUs (AMD EPYC, Intel Xeon).", "relaxations with a learned potential, and not DFT (49 atoms): 14 s on one shared H100.", "relaxations with the learned potential PET-MAD, and not DFT (49 atoms): 79 s on 16 vCPUs (Intel Xeon).", "r²SCAN+rVV10 single point, 5 runs (108 to 109 atoms): 36 to 112 s each on 16 vCPUs (AMD EPYC).", "r²SCAN+rVV10 relaxation, 11 runs (109 atoms): 106 to 228 s each on 16 vCPUs (AMD EPYC, Intel Xeon).", "HSE06 single point (108 atoms): 14 s on one H200.", "HSE06 relaxation, 14 runs (109 atoms): 12 to 48 s each on one H200.", "r²SCAN+rVV10 search for a lower electronic state in the DFT code, 5 runs (109 atoms): 321 to 933 s each on 16 vCPUs (AMD EPYC, Intel Xeon).", "HSE06 search for a lower electronic state in the DFT code, 4 runs (109 atoms): 40 to 50 s each on one H200.", "screened hybrid single point (108 atoms): 24 s on one H100.", "screened hybrid single point with a search for a lower electronic state in the DFT code, 3 runs (109 atoms): 45 to 115 s each on one H200.", "rev-vdW-DF2 single point (108 atoms): 27 s on 16 vCPUs (AMD EPYC).", "rev-vdW-DF2 relaxation with a search for a lower electronic state in the DFT code, 3 runs (109 atoms): 92 to 932 s each on 16 vCPUs (AMD EPYC, Intel Xeon).", "r²SCAN+rVV10 spin–orbit single point (108 atoms): 14 s on one H100.", "r²SCAN+rVV10 spin–orbit single point with a search for a lower electronic state in the DFT code, 3 runs (109 atoms): 24 to 87 s each on one H200.", "HSE06 search for a lower electronic state in the DFT code (109 atoms): 45 s on one H100."]}